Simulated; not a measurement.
{"formula": "RaGdB12", "space_group": "P4/mmm", "property": "electric field gradients and quadrupole couplings", "method": {"name": "r²SCAN", "program": "dft", "known_error": "In our tests on 74 crystals, none a known magnet or with a U, 83 quadrupole couplings lay typically 10% from the measured ones, but small ones can be far off, and in four salts with nearly degenerate d orbitals Fe's Mössbauer splittings were mostly 1.6 to 3 times too large."}, "notes": ["The gradients are for atoms at rest. Vzz is the tensor's principal value of largest size. A coupling is the size of eQVzz/h, for the isotope's tabulated quadrupole moment Q (Stone, IAEA, INDC(NDS)-0833, 2021). A site's number counts its element's sites in the structure's order.", "Spin–orbit coupling is left out, which can move the gradients at and beside Gd. In our tests it moved some heavy elements' by next to nothing, and Bi's in Bi₂Se₃ by over half.", "The gradient at Gd is less sure than the known error says: in our tests on three metals, Gd's was 0.4 to 1.6 times the measured one.", "We haven't compared a gradient at Ra with measurement, so the known error doesn't cover it.", "The gradients are those of the magnetic state, whose order, uneven filling of the orbitals or slight distortion can give a site a gradient or an asymmetry that the structure's symmetry forbids. Where it makes a site's atoms differ, the largest is given. An NQR line leaves out the hyperfine field of that order, which would split it.", "The remaining notes are on the crystal's structure and ground state.", "Nearly all the compounds of Ra from which the hull is built are copies of like elements' compounds, so a missing competing phase is likelier than usual.", "r²SCAN can choose the wrong magnetic order in a metal."], "caution": "Some of these results are doubtful; see the notes after them.", "values": {"sites": {"Ra": {"Vzz_1e21_V_per_m2": -1.38, "asymmetry": 0.12}, "Gd": {"Vzz_1e21_V_per_m2": -0.64, "asymmetry": 0.88, "isotope": "155Gd", "quadrupole_coupling_size_MHz": 19.5, "highest_NQR_line_MHz": 10.9}, "B1": {"Vzz_1e21_V_per_m2": -0.68, "asymmetry": 0.01, "Vzz_axis": "along c (towards a neighbouring B)", "isotope": "11B", "quadrupole_coupling_size_MHz": 0.67, "highest_NQR_line_MHz": 0.335}, "B2": {"Vzz_1e21_V_per_m2": -1.27, "asymmetry": 0.0, "Vzz_axis": "along c (towards a neighbouring B)", "isotope": "11B", "quadrupole_coupling_size_MHz": 1.25, "highest_NQR_line_MHz": 0.623}, "B3": {"Vzz_1e21_V_per_m2": -1.03, "asymmetry": 0.07, "Vzz_axis": "at right angles to c (towards a neighbouring B)", "isotope": "11B", "quadrupole_coupling_size_MHz": 1.01, "highest_NQR_line_MHz": 0.505}}}, "structure": {"cell": {"a": 4.2, "c": 8.427}, "sites": [["Ra", "1a", 0, 0, 0], ["Gd", "1b", 0, 0, 0.5], ["B", "2h", 0.5, 0.5, 0.1066], ["B", "2h", 0.5, 0.5, 0.4028], ["B", "8t", 0.2021, 0.5, 0.2581]], "relaxed_in": "r²SCAN", "starting_structure": "a guess, made by putting other elements into another crystal's structure, with its cell estimated from like compounds, by learned potentials and a fit to DFT's volumes"}, "ground_state": {"method": "r²SCAN", "program": "dft", "energy_above_hull_meV_per_atom": 2, "magnetic_order": "antiferromagnetic"}, "notes_on_the_results": {"notes": ["By Löwdin's projections, B1's p orbital along the axis of Vzz holds 0.87 electrons, and the two across it 0.77 each on average; B2's p orbital along the axis of Vzz holds 0.93 electrons, and the two across it 0.79 each on average; B3's p orbital along the axis of Vzz holds 0.91 electrons, and the two across it 0.78 each on average. These counts move charge from anions to cations, so they compare only between sites with like neighbours, and to about 0.03 electron. In our tests an imbalance of under 0.2 electron followed the gradient poorly.", "At Ra and Gd, a coarser mesh of k-points may change the gradient by up to a quarter, or by 0.04 × 10²¹ V/m² where it is small.", "Where the asymmetry is near 1, Vzz's sign and axis say little."]}, "run_times": {"this_property": ["r²SCAN single point with electric field gradients, 2 runs (28 atoms, spin-polarised): 31 s (192 k-points) and 39 s (324 k-points) on 16 vCPUs (Intel Xeon).", "r²SCAN single point (28 atoms, 288 k-points, spin-polarised): 19 s on 16 vCPUs (AMD EPYC).", "Together these used 24 vCPU-minutes."]}}